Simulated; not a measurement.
{"material": "amorphous Ge₂₃In₁₈Se₅₂Te₇", "family": "selector and phase-change alloys", "design": {"base": "Se", "second": "Te", "second_percent": 7, "third": "In", "third_percent": 18, "fourth": "Ge", "fourth_percent": 23}, "nominal_atomic_percent": {"Ge": 23.0, "In": 18.0, "Se": 52.0, "Te": 7.0}, "method": "A learned potential (a NEP) cooled 6 melts of about 100 atoms (starting temperature 1200 K) at 0.7 K/ps, under 0.3 GPa, and another, PET-MAD, annealed them. r²SCAN+rVV10 then relaxed each glass's atoms and volume at 0 K. The melts were cooled under a load, which was chosen to bring six trial glasses near their measured densities. So fast a quench leaves more disorder than a real glass has, and the composition may really crystallise or unmix. VASP then calculated the cells in r²SCAN+rVV10 at one k-point, without spin. A cell counts as relaxed if no force is over 0.15 eV/Å. A learned potential proposes how the ions follow a strain or a field, and directions in which it slides are pinned. That can leave one cell's modulus a fifth too high. The moduli are Voigt's averages, an upper bound. Neighbours are counted within 0.4 Å of the sum of their covalent radii but not across four-membered rings, and their means are over the atoms. The mean bond length averages each kind of bond's median. The formation energy is from the elements' crystals and molecules, whose runs had their own cutoff and k-meshes, with no correction. The electrons' responses are plain r²SCAN's. The spectrum is of independent electrons on a finer mesh, with the empty bands raised by HSE06's shift. Tauc's line is fitted where α is 100,000 to 400,000 per cm. The index is at 1550 nm, from that spectrum alone. The index leaves out the defects' absorption, below the Tauc gap or under 0.25 eV in r²SCAN. A nearly gapless cell's index can be a fifth from the others'.", "check_against_measurements": {"summary": "Against measurements on chalcogenide films and glasses, this method's mean error, and its root-mean-square error in a change, were: density 3% low and 4% (32 cases, and 1 with no value); Young's modulus 14% low and 20% (32 cases); index 7% high and 11% (18 cases); dielectric constant κ 4% high and 24% (8 cases, and 2 with no value); Tauc gap 22% low and 29% (27 cases). Over amorphous materials of all sorts, they were 1% high and 2% for 50 bond lengths, and 1% high and 13% for 53 coordination numbers. Between like materials the Tauc gap did no better than predicting no change. There were too few cases to judge dielectric constant κ. No formation energy or thermal conductivity was compared.", "properties": {"density": {"bar": "met", "least_change_taken_as_resolved": "10%"}, "Young's modulus": {"bar": "missed, with an error in a change of 20%, against a bar of 13% and 44% for predicting no change", "least_change_taken_as_resolved": "22%"}, "refractive index": {"bar": "missed, with an error in a change of 11%, against a bar of 3.5% and 22% for predicting no change", "least_change_taken_as_resolved": "13%"}, "mean bond length": {"bar": "missed, with an error in a change of 2.7% among films, against a bar of 2% and 22% for predicting no change", "least_change_taken_as_resolved": "4%"}, "mean coordination number": {"bar": "missed, with an error in a change of 13% (15% among films), against a bar of 10% and 69% for predicting no change", "least_change_taken_as_resolved": "17%"}}, "failed": {"Tauc gap, between like materials": "an error in a change of 29%, against a bar of 9% and 24% for predicting no change"}}, "remarks": ["Tauc's line is fitted to the cells' mean r²SCAN spectrum of independent electrons, raised by that much, where α is 100,000 to 400,000 cm⁻¹."], "density_g_per_cm3": {"mean": 5.12, "standard_error": 0.029, "cells": 6}, "youngs_modulus_gpa": {"mean": 28.544, "standard_error": 0.593, "cells": 6}, "refractive_index": {"mean": 3.037, "standard_error": 0.048, "cells": 4}, "static_dielectric_constant": {"mean": 17.172, "standard_error": 1.219, "cells": 4}, "tauc_gap_ev": {"mean": 1.139, "standard_error": 0.047, "cells": 4}, "mean_coordination": {"mean": 3.223, "standard_error": 0.038, "cells": 6}, "mean_bond_length_angstrom": {"mean": 2.595, "standard_error": 0.008, "cells": 6}, "formation_energy_ev_per_atom": {"mean": -0.327, "standard_error": 0.001, "cells": 6}, "reuss_lower_bound_on_youngs_modulus_gpa": 26.888, "neighbours": {"Ge": {"Ge": {"number": 0.246, "median_distance_angstrom": 2.547}, "In": {"number": 0.036, "median_distance_angstrom": 2.737}, "Se": {"number": 2.812, "median_distance_angstrom": 2.428}, "Te": {"number": 0.413, "median_distance_angstrom": 2.675}}, "In": {"Ge": {"number": 0.046, "median_distance_angstrom": 2.737}, "Se": {"number": 4.213, "median_distance_angstrom": 2.705}, "Te": {"number": 0.389, "median_distance_angstrom": 2.846}}, "Se": {"Ge": {"number": 1.244, "median_distance_angstrom": 2.428}, "In": {"number": 1.458, "median_distance_angstrom": 2.705}}, "Te": {"Ge": {"number": 1.357, "median_distance_angstrom": 2.675}, "In": {"number": 1.0, "median_distance_angstrom": 2.846}, "Se": {"number": 0.048, "median_distance_angstrom": 2.557}, "Te": {"number": 0.048, "median_distance_angstrom": 2.803}}}, "spectrum": {"note": "Near and below the gap it includes the defect states that so fast a quench leaves.", "photon_energy_ev": [0.1, 0.6, 1.1, 1.6, 2.1, 2.6, 3.1, 3.6, 4.1], "epsilon_2": [0.0, 0.0, 0.062, 1.837, 4.368, 6.393, 7.716, 9.007, 9.986]}, "notes_on_the_results": {"remarks": ["HSE06's highest filled and lowest empty levels at Γ, which may be a defect's, lie 1.30, 1.42, 1.20, 1.16 eV apart in the cells. It puts the six levels on each side of the gap 0.41 eV further apart, on average, than r²SCAN does.", "The cells' own indices are 2.961, 3.020, 2.992, 3.172, and those cells' mean density is 5.109 g/cm³."]}, "run_times": ["melt and quench on a learned NEP in LAMMPS, and an anneal on PET-MAD-S 1.6, 6 runs (100 atoms): 1,147 to 1,335 s each on 4 vCPUs (AMD EPYC).", "r²SCAN+rVV10 relaxation in VASP, 6 runs (100 atoms): 540 to 1,270 s each on 16 vCPUs (AMD EPYC, Intel Xeon).", "r²SCAN response to a field in VASP, 4 runs (100 atoms): 925 to 2,789 s each on 16 vCPUs (AMD EPYC, Intel Xeon).", "r²SCAN+rVV10 force constants in VASP, 4 runs (100 atoms): 480 to 685 s each on 16 vCPUs (AMD EPYC, Intel Xeon).", "r²SCAN+rVV10 elastic constants in VASP, 6 runs (100 atoms): 755 to 1,058 s each on 16 vCPUs (AMD EPYC, Intel Xeon).", "HSE06 levels in VASP, 4 runs (100 atoms): 171 to 304 s each on 16 vCPUs (AMD EPYC, Intel Xeon).", "r²SCAN optical spectrum in VASP, 4 runs (100 atoms): 353 to 592 s each on 16 vCPUs (AMD EPYC, Intel Xeon)."]}